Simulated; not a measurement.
{"series": "XPS lines: P in place of the Si on the dangling bonds in a stack of SiO₂ on Si(001)", "what_changes": "the site. The atom with the hole differs too, as each member says", "about": "These values are gathered from the members' own records, and the series may have further members that aren't given here. A pair of members is compared in the methods that have both. The methods disagree on it if two put it in opposite orders, each by more than any stated margin, and it's otherwise too close to tell if one is within that margin. Signs are counted likewise. A percentage is null where the mean size is within the margin. Agreement between methods doesn't show that they're right.", "quantities": [{"quantity": "the change that the defect makes in an atom's O 1s binding energy, in eV, with the defect in charge 0", "methods_and_checks": ["XPS binding energies by ΔSCF in VASP 6.6.1, with plane waves to 420 eV and PAW potentials, in the screened hybrid HSE06, the meta-GGA r²SCAN and the GGA PBEsol, each self-consistent. A binding energy is the total energy with one core electron taken from one atom, less the ground state's, with the atoms held. The valence electrons relax about the hole. The hole is spherical and has no spin, and the other core electrons are frozen, so there are no multiplets, spin–orbit splittings, satellites or widths. The structures were relaxed beforehand in our DFT code's HSE06. The runs have the one k-point (¼, ¼, ¼). The electron leaves the cell, and the hole's periodic images are removed by this study's own solution of Komsa and Pasquarello's model, with the layers' calculated optical permittivities. That leaves a lone hole at its nearest interface, with the thick layer on each side going on for ever, and with any layer of under 8.5 Å between them as it is. No layer has free carriers. The defect has the lowest form that a search found near its site, from starts that were built by rule or proposed by learned potentials. It's named as it was built, and its bonds show what it became. Only a few of the added and near atoms have a hole. Most near ones were picked for a bond to an added atom or for the largest change of their potential in our DFT code, so they aren't typical. Each charge has the spin that a search for lower electronic states found in our DFT code, and keeps it with the hole. Of the charges that stayed at the defect, those given are up to three that HSE06 has lowest as the Fermi level crosses the gap of Si, with the one at its top, and the neutral one of a bare O vacancy. None under −4 was tried, and those over +4 only for some impurities and added protons. The defect's own images are removed by that model too, with static permittivities, and its cell is lined up with the clean stack at the far atoms. Each binding energy is calculated as a difference from the same line in a gas, and put on an absolute scale by the measured O 1s at 539.9 eV in H₂O (as given in Huang, J. Chem. Theory Comput., 20, 7990, 2024). A shift uses no measured value. The valence edge of Si is its bulk's, at the layer's middle in the clean stack, in each functional's own bands, and a crystal's includes spin–orbit coupling. Its distance from this cell's last filled level is our DFT code's, with r²SCAN's for PBEsol. A measurement from the Fermi level is higher by that level's height over the edge. Against measurements, this study's HSE06 values (r²SCAN's at metals) were off on average by 0.32 eV (28.4%) in 55 shifts of atoms at interfaces or defects (with the right sign in 50 of the 51 of 0.3 eV or more), 0.33 eV (12.1%) in 16 shifts between layers (with the right sign in 16 of the 16 of 0.3 eV or more) and 0.42 eV (42% of a typical shift of 1 eV) in 38 lines counted from another element's or from a metal's Fermi level. Our marks are 25% with nine right signs in ten for each of the first two groups, and 0.5 eV for the third. By those, the first misses. Without GeO₂'s values, whose miss led us to change Ge's PAW file, the first group was 0.29 eV (26.6%) off, and the first misses. 49 more measured values have no calculated one. A measured peak's assignment to a bonding is itself often inferred, and some were measured on another shell, as Ga's and Ge's 3d. Of the shifts in the first two groups, O's 12 were 0.50 eV (32.1%) off. As a test of the frozen core, HSE06's shifts between gas molecules were set against all-electron ΔSCF in PySCF: O 1s was, on average over 15 shifts, 0.02 eV (1%) off. Each value is one atom's, in one small model, and atoms of one bonding differ by a few tenths of an eV in a glass. The core is frozen but for the hole."], "members": [{"member": "a dangling bond on Si, backed by three O, with P in place of the Si (built at H139 and Si138), 3.1 Å into the amorphous SiO₂ from interface 1: O177, bonded to the added P, with bonds to one P and one Si", "HSE06": 0.07, "r²SCAN": 0.08, "PBEsol": 0.08}, {"member": "a dangling bond on Si, backed by three O, with P in place of the Si (built at H139 and Si138), 3.1 Å into the amorphous SiO₂ from interface 1: O241, bonded to the added P, with bonds to one P and one Si", "HSE06": 0.01, "r²SCAN": 0.02, "PBEsol": 0.02}, {"member": "a dangling bond on Si, backed by three Si (a model of the Pb1 centre), with P in place of the Si (built at H136 and Si7), 0.6 Å into the Si from interface 2: O135, 3.3 Å from the defect's centre, with bonds to two Si", "HSE06": 0.06, "r²SCAN": 0.07, "PBEsol": 0.06}, {"member": "a dangling bond on Si, backed by two Si and one O, with P in place of the Si (built at H133 and Si128), 1.1 Å into the Si from interface 1: O181, bonded to the added P, with bonds to one P and one Si", "HSE06": 0.18, "r²SCAN": 0.19, "PBEsol": 0.19}], "agreement": {"margin": 0.1, "all methods": {"on_each_member's_sign": {"agree": 1, "disagree": 0, "too_close_to_tell": 3}, "on_each_pair's_order": {"agree": 3, "disagree": 0, "too_close_to_tell": 3}}, "r²SCAN against HSE06": {"on_each_member's_sign": {"agree": 1, "disagree": 0, "too_close_to_tell": 3}, "on_each_pair's_order": {"agree": 3, "disagree": 0, "too_close_to_tell": 3}, "mean_difference": 0.01, "mean_absolute_difference_as_percent_of_the_mean_size": null, "mean_absolute_difference_in_changes_between_members_as_percent_of_their_mean_size": null}, "PBEsol against HSE06": {"on_each_member's_sign": {"agree": 1, "disagree": 0, "too_close_to_tell": 3}, "on_each_pair's_order": {"agree": 3, "disagree": 0, "too_close_to_tell": 3}, "mean_difference": 0.0075, "mean_absolute_difference_as_percent_of_the_mean_size": null, "mean_absolute_difference_in_changes_between_members_as_percent_of_their_mean_size": null}}}, {"quantity": "the added atom's P 2p₃/₂ binding energy from the valence edge of Si, in eV, with the defect in charge 0", "methods_and_checks": ["XPS binding energies by ΔSCF in VASP 6.6.1, with plane waves to 420 eV and PAW potentials, in the screened hybrid HSE06, the meta-GGA r²SCAN and the GGA PBEsol, each self-consistent. A binding energy is the total energy with one core electron taken from one atom, less the ground state's, with the atoms held. The valence electrons relax about the hole. The hole is spherical and has no spin, and the other core electrons are frozen, so there are no multiplets, spin–orbit splittings, satellites or widths. The structures were relaxed beforehand in our DFT code's HSE06. The runs have the one k-point (¼, ¼, ¼). The electron leaves the cell, and the hole's periodic images are removed by this study's own solution of Komsa and Pasquarello's model, with the layers' calculated optical permittivities. That leaves a lone hole at its nearest interface, with the thick layer on each side going on for ever, and with any layer of under 8.5 Å between them as it is. No layer has free carriers. The defect has the lowest form that a search found near its site, from starts that were built by rule or proposed by learned potentials. It's named as it was built, and its bonds show what it became. Only a few of the added and near atoms have a hole. Most near ones were picked for a bond to an added atom or for the largest change of their potential in our DFT code, so they aren't typical. Each charge has the spin that a search for lower electronic states found in our DFT code, and keeps it with the hole. Of the charges that stayed at the defect, those given are up to three that HSE06 has lowest as the Fermi level crosses the gap of Si, with the one at its top, and the neutral one of a bare O vacancy. None under −4 was tried, and those over +4 only for some impurities and added protons. The defect's own images are removed by that model too, with static permittivities, and its cell is lined up with the clean stack at the far atoms. Each binding energy is calculated as a difference from the same line in a gas, and put on an absolute scale by the measured P 2p₃/₂ at 136.87 eV in PH₃ (as given in Perry, J. Am. Chem. Soc., 97, 4899, 1975, on an old scale that is probably about 0.2 eV low). A shift uses no measured value. The valence edge of Si is its bulk's, at the layer's middle in the clean stack, in each functional's own bands, and a crystal's includes spin–orbit coupling. Its distance from this cell's last filled level is our DFT code's, with r²SCAN's for PBEsol. A measurement from the Fermi level is higher by that level's height over the edge. Against measurements, this study's HSE06 values (r²SCAN's at metals) were off on average by 0.32 eV (28.4%) in 55 shifts of atoms at interfaces or defects (with the right sign in 50 of the 51 of 0.3 eV or more), 0.33 eV (12.1%) in 16 shifts between layers (with the right sign in 16 of the 16 of 0.3 eV or more) and 0.42 eV (42% of a typical shift of 1 eV) in 38 lines counted from another element's or from a metal's Fermi level. Our marks are 25% with nine right signs in ten for each of the first two groups, and 0.5 eV for the third. By those, the first misses. Without GeO₂'s values, whose miss led us to change Ge's PAW file, the first group was 0.29 eV (26.6%) off, and the first misses. 49 more measured values have no calculated one. A measured peak's assignment to a bonding is itself often inferred, and some were measured on another shell, as Ga's and Ge's 3d. As a test of the frozen core, HSE06's shifts between gas molecules were set against all-electron ΔSCF in PySCF: P 2p was, on average over 2 shifts, 0.44 eV (8%) too large. Each value is one atom's, in one small model, and atoms of one bonding differ by a few tenths of an eV in a glass. The core is frozen but for the hole."], "members": [{"member": "a dangling bond on Si, backed by three O, with P in place of the Si (built at H139 and Si138), 3.1 Å into the amorphous SiO₂ from interface 1: P259, added, with bonds to three O", "HSE06": 132.91, "r²SCAN": 133.05, "PBEsol": 132.99}, {"member": "a dangling bond on Si, backed by three Si (a model of the Pb1 centre), with P in place of the Si (built at H136 and Si7), 0.6 Å into the Si from interface 2: P259, added, with bonds to three Si", "HSE06": 128.45, "r²SCAN": 128.65, "PBEsol": 128.89}, {"member": "a dangling bond on Si, backed by two Si and one O, with P in place of the Si (built at H133 and Si128), 1.1 Å into the Si from interface 1: P259, added, with bonds to two Si and one O", "HSE06": 129.58, "r²SCAN": 129.77, "PBEsol": 129.94}], "agreement": {"margin": 0.1, "all methods": {"on_each_member's_sign": {"agree": 3, "disagree": 0}, "on_each_pair's_order": {"agree": 3, "disagree": 0}}, "r²SCAN against HSE06": {"on_each_member's_sign": {"agree": 3, "disagree": 0}, "on_each_pair's_order": {"agree": 3, "disagree": 0}, "mean_difference": 0.177, "mean_absolute_difference_as_percent_of_the_mean_size": 0.1, "mean_absolute_difference_in_changes_between_members_as_percent_of_their_mean_size": 1.3}, "PBEsol against HSE06": {"on_each_member's_sign": {"agree": 3, "disagree": 0}, "on_each_pair's_order": {"agree": 3, "disagree": 0}, "mean_difference": 0.293, "mean_absolute_difference_as_percent_of_the_mean_size": 0.2, "mean_absolute_difference_in_changes_between_members_as_percent_of_their_mean_size": 8.1}}}, {"quantity": "the change that the defect makes in an atom's Si 2p binding energy, in eV, with the defect in charge 0", "methods_and_checks": ["XPS binding energies by ΔSCF in VASP 6.6.1, with plane waves to 420 eV and PAW potentials, in the screened hybrid HSE06, the meta-GGA r²SCAN and the GGA PBEsol, each self-consistent. A binding energy is the total energy with one core electron taken from one atom, less the ground state's, with the atoms held. The valence electrons relax about the hole. The hole is spherical and has no spin, and the other core electrons are frozen, so there are no multiplets, spin–orbit splittings, satellites or widths. The structures were relaxed beforehand in our DFT code's HSE06. The runs have the one k-point (¼, ¼, ¼). The electron leaves the cell, and the hole's periodic images are removed by this study's own solution of Komsa and Pasquarello's model, with the layers' calculated optical permittivities. That leaves a lone hole at its nearest interface, with the thick layer on each side going on for ever, and with any layer of under 8.5 Å between them as it is. No layer has free carriers. The defect has the lowest form that a search found near its site, from starts that were built by rule or proposed by learned potentials. It's named as it was built, and its bonds show what it became. Only a few of the added and near atoms have a hole. Most near ones were picked for a bond to an added atom or for the largest change of their potential in our DFT code, so they aren't typical. Each charge has the spin that a search for lower electronic states found in our DFT code, and keeps it with the hole. Of the charges that stayed at the defect, those given are up to three that HSE06 has lowest as the Fermi level crosses the gap of Si, with the one at its top, and the neutral one of a bare O vacancy. None under −4 was tried, and those over +4 only for some impurities and added protons. The defect's own images are removed by that model too, with static permittivities, and its cell is lined up with the clean stack at the far atoms. Each binding energy is calculated as a difference from the same line in a gas, and put on an absolute scale by the measured Si 2p at 107.3 eV in SiH₄ (as given in Ozaki, arXiv:1607.05544, 2016). A shift uses no measured value. The valence edge of Si is its bulk's, at the layer's middle in the clean stack, in each functional's own bands, and a crystal's includes spin–orbit coupling. Its distance from this cell's last filled level is our DFT code's, with r²SCAN's for PBEsol. A measurement from the Fermi level is higher by that level's height over the edge. Against measurements, this study's HSE06 values (r²SCAN's at metals) were off on average by 0.32 eV (28.4%) in 55 shifts of atoms at interfaces or defects (with the right sign in 50 of the 51 of 0.3 eV or more), 0.33 eV (12.1%) in 16 shifts between layers (with the right sign in 16 of the 16 of 0.3 eV or more) and 0.42 eV (42% of a typical shift of 1 eV) in 38 lines counted from another element's or from a metal's Fermi level. Our marks are 25% with nine right signs in ten for each of the first two groups, and 0.5 eV for the third. By those, the first misses. Without GeO₂'s values, whose miss led us to change Ge's PAW file, the first group was 0.29 eV (26.6%) off, and the first misses. 49 more measured values have no calculated one. A measured peak's assignment to a bonding is itself often inferred, and some were measured on another shell, as Ga's and Ge's 3d. Of the shifts in the first two groups, Si's 36 were 0.20 eV (10.8%) off. As a test of the frozen core, HSE06's shifts between gas molecules were set against all-electron ΔSCF in PySCF: Si 2p was, on average over 5 shifts, 0.26 eV (12%) too large. Each value is one atom's, in one small model, and atoms of one bonding differ by a few tenths of an eV in a glass. The core is frozen but for the hole."], "members": [{"member": "a dangling bond on Si, backed by three Si (a model of the Pb1 centre), with P in place of the Si (built at H136 and Si7), 0.6 Å into the Si from interface 2: Si17, bonded to the added P, with bonds to three Si and one P", "HSE06": 0.38, "r²SCAN": 0.37, "PBEsol": 0.33}, {"member": "a dangling bond on Si, backed by two Si and one O, with P in place of the Si (built at H133 and Si128), 1.1 Å into the Si from interface 1: Si112, bonded to the added P, with bonds to three Si and one P", "HSE06": 0.28, "r²SCAN": 0.27, "PBEsol": 0.24}], "agreement": {"margin": 0.1, "all methods": {"on_each_member's_sign": {"agree": 2, "disagree": 0}, "on_each_pair's_order": {"agree": 0, "disagree": 0, "too_close_to_tell": 1}}, "r²SCAN against HSE06": {"on_each_member's_sign": {"agree": 2, "disagree": 0}, "on_each_pair's_order": {"agree": 0, "disagree": 0, "too_close_to_tell": 1}, "mean_difference": -0.01, "mean_absolute_difference_as_percent_of_the_mean_size": 3.0, "mean_absolute_difference_in_changes_between_members_as_percent_of_their_mean_size": null}, "PBEsol against HSE06": {"on_each_member's_sign": {"agree": 2, "disagree": 0}, "on_each_pair's_order": {"agree": 0, "disagree": 0, "too_close_to_tell": 1}, "mean_difference": -0.045, "mean_absolute_difference_as_percent_of_the_mean_size": 13.6, "mean_absolute_difference_in_changes_between_members_as_percent_of_their_mean_size": null}}}]}